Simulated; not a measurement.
{"formula": "Fe2OF3", "space_group": "Amm2", "property": "dielectric response", "method": {"name": "r²SCAN+U (U = 2.5 eV on Fe) finite displacements for the vibrations and the Born charges, by forces and Berry phases, and HSE06 perturbation theory for the electronic permittivity, at 0 K, in its magnetic order", "program": "dft", "known_error": "In our tests of this method on magnetic insulators in which HSE06 gave a value, most of them with a U, the electronic permittivity was typically 5% from the measured one (12 crystals, whose mean errors reached 10%), and the static one typically 7% (15, many measured at room temperature, whose mean errors reached 21%)."}, "notes": ["Perturbation theory here doesn't take r²SCAN with spin, so the electronic permittivity is HSE06's, on the same structure.", "The indices and the reflectance, at normal incidence, hold well below the gap and above the vibrations, and the polarisability is by Clausius and Mossotti's relation. A single permittivity is a mean over directions, and the single index and the reflectance follow from the mean electronic permittivity. The principal indices are listed lowest first, and the birefringence is their spread.", "Tensors have x along a and y in the plane of a and b, and a Born tensor is that of the atom at its site's listed position, with a row for each direction of the field. An element's sites are numbered in the structure's order.", "The listed frequencies are harmonic, at Γ and transverse, with each degenerate set given once. Stability away from Γ wasn't calculated.", "The static permittivity is for a cell that keeps its shape, so it leaves out any part from a piezoelectric strain.", "The remaining notes are on the crystal's structure and ground state.", "In our tests on five chlorides and bromides, the gap in r²SCAN with a U was up to 1.5 eV too narrow. We have tested no fluoride, whose gap may be several eV too narrow.", "r²SCAN+U can choose the wrong magnetic order, or give one to a crystal that really has none."], "caution": "Some of these results are doubtful; see the notes after them.", "structure": {"cell": {"a": 3.099, "b": 6.84, "c": 6.568}, "sites": [["Fe", "2a", 0, 0, 0], ["Fe", "2b", 0.5, 0, 0.4594], ["O", "2a", 0, 0, 0.2927], ["F", "2a", 0, 0, 0.6869], ["F", "4e", 0.5, 0.2115, 0.9887]], "relaxed_in": "r²SCAN+U (U = 2.5 eV on Fe)", "starting_structure": "a calculated one from the Alexandria database"}, "values": {"static_permittivity": 11.0, "electronic_permittivity": 3.35, "ionic_permittivity": 7.62, "refractive_index": 1.83, "principal_refractive_indices": [1.711, 1.783, 1.986], "birefringence": 0.275, "reflectance_below_the_gap": 0.086, "electronic_polarisability_Å3_per_formula_unit": 7.3, "static_permittivity_tensor": [[15.9, 0, 0], [0, 8.38, 0], [0, 0, 8.58]], "electronic_permittivity_tensor": [[3.94, 0, 0], [0, 2.93, 0], [0, 0, 3.18]], "born_charges_e": [{"site": "Fe1", "mean": 2.37, "tensor": [[2.2, 0, 0], [0, 2.16, 0], [0, 0, 2.75]]}, {"site": "Fe2", "mean": 3.61, "tensor": [[4.95, 0, 0], [0, 3.33, 0], [0, 0, 2.54]]}, {"site": "O", "mean": -2.1, "tensor": [[-3.42, 0, 0], [0, -0.98, 0], [0, 0, -1.9]]}, {"site": "F1", "mean": -1.34, "tensor": [[-1.41, 0, 0], [0, -0.69, 0], [0, 0, -1.91]]}, {"site": "F2", "mean": -1.27, "tensor": [[-1.16, 0, 0], [0, -1.91, 0.14], [0, 0.35, -0.74]]}], "infrared_active_frequencies_cm-1": [75, 129, 175, 182, 217, 283, 314, 317, 322, 361, 431, 440, 491, 661], "permittivity_that_each_adds": [0.0, 1.26, 1.17, 1.01, 0.92, 0.05, 0.33, 0.0, 0.84, 0.11, 0.53, 0.42, 0.88, 0.1], "other_optical_frequencies_cm-1": [277], "highest_polar_longitudinal_frequency_cm-1": 708}, "ground_state": {"method": "r²SCAN+U", "program": "dft", "energy_above_hull_meV_per_atom": 29, "magnetic_order": "ferrimagnetic"}, "notes_on_the_results": {"notes": ["Of the 7.62 that the ions add to the mean permittivity, 1.26 comes from the vibration at 129 cm⁻¹ (kinetic energy 78% Fe and 15% F), 1.17 from that at 175 cm⁻¹ (76% F and 23% Fe) and 1.01 from that at 182 cm⁻¹ (79% F and 21% Fe). The polar vibrations' mean frequency, weighted by what each adds and taken over inverse squares, is 202 cm⁻¹.", "The lowest optical vibration's kinetic energy is 83% F and 16% O, and the highest one's 84% O and 10% F.", "Where the gap without exact exchange is narrow or closed, as it is here, HSE06's electronic permittivity can be far off.", "For comparison, the crystal was relaxed again and calculated wholly in PBEsol, with a U of 3.5 eV on Fe. Its volume there is 0.3% smaller. Its gap on the k-mesh is then 0.79 eV. That gives a mean electronic permittivity of 4.27 and a static one of 13.3, with the lowest vibration at 78 cm⁻¹. That relaxation, and any run in PBEsol with phonons or Berry phases, count in this record's times, but not in its values.", "The remaining notes are on the crystal's structure and ground state.", "In rougher runs, whose k-points may differ, another magnetic order lies only 2.9 meV per Fe above the one that is given, and has a gap in r²SCAN+U that is about 0.5 eV wider."]}, "run_times": {"this_property": ["r²SCAN+U finite-difference Γ-point phonons with their ground state (6 atoms, 192 k-points, spin-polarised): 65 s on 16 vCPUs (AMD EPYC).", "r²SCAN+U single point with Berry-phase polarisation, 17 runs (6 atoms, 360 k-points, spin-polarised): 17 to 58 s each on 4 vCPUs, summing to 9.2 min.", "HSE06 single point (6 atoms, 64 k-points, spin-polarised): 76 s on 16 vCPUs (AMD EPYC).", "HSE06 DFPT permittivity and Born charges with their ground state (6 atoms, 64 k-points, further k-points of its own for the field's response, spin-polarised): 76 s on 16 vCPUs (AMD EPYC).", "PBEsol+U single point, 5 runs (6 atoms, spin-polarised): from 6 s (64 k-points, light settings) to 17 s (512 k-points) on 4 vCPUs, summing to 50 s.", "PBEsol+U search for the lowest filling of the orbitals, 2 runs (6 atoms, 45 k-points, spin-polarised, light settings): 4 to 13 s each on 4 vCPUs.", "PBEsol+U relaxation (6 atoms, 252 k-points, spin-polarised, 5 steps): 14 s on 4 vCPUs (Intel Xeon).", "PBEsol+U single point with band energies, 2 runs (6 atoms, 512 k-points, spin-polarised): 15 s (bands at 48 k-points) and 26 s (bands at 275 k-points) on 4 vCPUs (AMD EPYC).", "PBEsol+U DFPT Γ-point phonons, permittivity and Born charges with their ground state (6 atoms, 192 k-points, 768-point k-mesh for the field's response in a reduced basis, 1,600-point k-mesh for the sum of the electric susceptibility, spin-polarised): 2.0 min on 16 vCPUs (AMD EPYC).", "Together these used 2.2 vCPU-hours."]}}